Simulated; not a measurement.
{"material": "amorphous Sr₀.₆La₀.₄O₁.₂ on InGaAs₂", "family": "amorphous insulators on silicon, germanium and other cubic channels", "design": {"channel": "InGaAs2", "host": "Sr", "guest": "La", "share": 0.4, "nitrogen": 0}, "what": "one cell of amorphous Sr₀.₆La₀.₄O₁.₂", "formula": "La18Sr27O54", "method": "Quenched from the melt with the learned potential PET-MAD, which also gave the vibrations, and relaxed with its cell in r²SCAN (our DFT code). The gap with vibrations is from one snapshot, so its difference from the gap at rest is noisy. A gap is at Γ. It passes over one filled level for every 20 anions, and up to as many empty ones that are spread over fewer than ten atoms. The optical permittivity is from r²SCAN in VASP.", "check_against_measurements": {"summary": "This method failed its check, against internal photoemission from one group on 12 channels and photoemission from seven groups on silicon. Between channels, a change in the insulator's conduction edge over the channel's valence edge was 0.68 eV off (root mean square), where 0.5 was allowed and predicting no change gives 0.70. A change of insulator was 0.69 eV off for electrons, against 0.64, and 0.87 for holes, against 0.92. Without silica, both were about twice as far off as predicting no change. Against internal photoemission, the conduction edges of insulators other than silica lay 0.5 eV too low on silicon, on average, and 0.5 eV too high on germanium. Barriers for holes were 0.7 eV too high on average, and Al₂O₃'s and HfO₂'s on silicon 0.9 to 2.3 eV too high. Nine of the alloy channels weren't compared, SiGe among them. The channel's gap, which the barrier for electrons subtracts, is unchecked, as are the density, the permittivity and the bonds.", "properties": {}}, "caveats": ["By our own rule, a cell is partly crystallised if its cations' strongest Bragg peak is over half a perfect crystal's. Glassy ones have 0.15 to 0.4 of it, and some lie between.", "The hybrid's gaps of these glasses can miss those of real films by about 2 eV either way. Silica's is 9.9 eV against a measured 8.9 (Afanas'ev and Stesmans, 2000)."], "quench_ps": 13.8, "partly_crystallised": false, "density_g_cm3": 4.795, "optical_permittivity_zz": 3.474, "gap_ev": {"r2scan": 2.768, "hse06": 3.687, "dielectric_dependent_pbe0": 4.724, "dielectric_dependent_pbe0_with_vibrations": 4.433}, "cations": {"La": {"anions_around": 5.0, "median_bond_angstrom": 2.375}, "Sr": {"anions_around": 5.185, "median_bond_angstrom": 2.515}}, "largest_force_left_ev_angstrom": 0.065, "structure_from_learned_potential": {"lattice_angstrom": [[12.571, 0.0, 0.0], [0.0, 12.571, 0.0], [0.0, 0.0, 12.571]], "sites_fractional": [["Sr", 0.3224, 0.1393, 0.6949], ["Sr", 0.4078, 0.6113, 0.4109], ["O", 0.3135, 0.83, 0.0225], ["La", 0.6595, 0.18, 0.2094], ["La", 0.4012, 0.0898, 0.3597], ["O", 0.0709, 0.8856, 0.4937], ["Sr", 0.8327, 0.3468, 0.5368], ["La", 0.2953, 0.3439, 0.4459], ["O", 0.5904, 0.8042, 0.2017], ["O", 0.5633, 0.8065, 0.9197], ["Sr", 0.1247, 0.093, 0.4944], ["O", 0.7823, 0.247, 0.0773], ["Sr", 0.9988, 0.5777, 0.7055], ["La", 0.589, 0.2136, 0.8588], ["O", 0.7125, 0.3559, 0.8685], ["O", 0.1004, 0.0299, 0.0764], ["O", 0.7909, 0.8646, 0.9776], ["Sr", 0.1643, 0.8507, 0.1251], ["O", 0.1812, 0.224, 0.8346], ["O", 0.1423, 0.4569, 0.746], ["La", 0.6852, 0.6197, 0.5149], ["Sr", 0.6754, 0.6292, 0.2266], ["Sr", 0.4362, 0.519, 0.9366], ["O", 0.081, 0.0455, 0.6933], ["O", 0.6578, 0.4349, 0.5743], ["O", 0.7496, 0.0144, 0.2088], ["O", 0.5528, 0.5871, 0.0698], ["O", 0.5955, 0.573, 0.8052], ["La", 0.9347, 0.8075, 0.8681], ["O", 0.7063, 0.2251, 0.3993], ["Sr", 0.8853, 0.0696, 0.6774], ["O", 0.5404, 0.7205, 0.5656], ["La", 0.6458, 0.9195, 0.0717], ["O", 0.3559, 0.4475, 0.307], ["La", 0.8762, 0.2897, 0.9037], ["Sr", 0.8678, 0.1163, 0.3879], ["Sr", 0.4176, 0.9426, 0.9076], ["Sr", 0.5006, 0.4204, 0.6786], ["O", 0.7965, 0.9818, 0.4971], ["La", 0.4414, 0.8834, 0.5532], ["O", 0.2625, 0.5518, 0.0158], ["O", 0.582, 0.0479, 0.9525], ["Sr", 0.4257, 0.7225, 0.1305], ["Sr", 0.247, 0.5822, 0.6436], ["La", 0.5857, 0.377, 0.3945], ["Sr", 0.6571, 0.4173, 0.0455], ["O", 0.9683, 0.1884, 0.2315], ["O", 0.4529, 0.2439, 0.4429], ["O", 0.7888, 0.7191, 0.3867], ["O", 0.96, 0.2001, 0.5382], ["O", 0.9888, 0.3995, 0.0037], ["O", 0.8559, 0.6004, 0.5825], ["O", 0.5361, 0.9905, 0.4403], ["O", 0.2624, 0.9734, 0.8042], ["O", 0.8489, 0.8803, 0.7273], ["O", 0.3583, 0.6346, 0.7899], ["Sr", 0.2128, 0.5194, 0.1955], ["La", 0.9638, 0.58, 0.0443], ["O", 0.3015, 0.0076, 0.5426], ["O", 0.0916, 0.7488, 0.7538], ["Sr", 0.8966, 0.3679, 0.1982], ["O", 0.8366, 0.4469, 0.3726], ["O", 0.7958, 0.5529, 0.0964], ["O", 0.5009, 0.9184, 0.7186], ["Sr", 0.1776, 0.3897, 0.9396], ["Sr", 0.4129, 0.3203, 0.1497], ["Sr", 0.7619, 0.498, 0.7512], ["O", 0.3746, 0.4771, 0.5474], ["Sr", 0.6794, 0.9468, 0.8021], ["Sr", 0.6875, 0.8952, 0.3579], ["O", 0.4891, 0.2317, 0.7059], ["O", 0.0174, 0.5422, 0.2244], ["O", 0.2935, 0.7546, 0.5409], ["O", 0.2722, 0.71, 0.2685], ["O", 0.9113, 0.3746, 0.7238], ["O", 0.7068, 0.1249, 0.7319], ["O", 0.0528, 0.7477, 0.0125], ["La", 0.0791, 0.2928, 0.6886], ["La", 0.1672, 0.7504, 0.4161], ["O", 0.2188, 0.3245, 0.1206], ["O", 0.2331, 0.1712, 0.3446], ["Sr", 0.219, 0.7039, 0.9073], ["O", 0.2136, 0.2478, 0.5777], ["La", 0.5067, 0.7227, 0.7565], ["O", 0.6013, 0.3538, 0.2171], ["La", 0.1417, 0.1805, 0.1851], ["La", 0.1739, 0.89, 0.6627], ["Sr", 0.8886, 0.8267, 0.5485], ["La", 0.1185, 0.0663, 0.8838], ["O", 0.9382, 0.1153, 0.8925], ["O", 0.584, 0.561, 0.3757], ["O", 0.4794, 0.1407, 0.2068], ["O", 0.4883, 0.3381, 0.9715], ["La", 0.9352, 0.5877, 0.388], ["Sr", 0.6933, 0.6689, 0.9582], ["O", 0.0986, 0.6019, 0.4953], ["Sr", 0.6144, 0.1333, 0.5621], ["Sr", 0.8975, 0.0677, 0.084], ["O", 0.8762, 0.6318, 0.8651]]}, "structure_after_r2scan": {"lattice_angstrom": [[12.747, -0.298, -0.276], [-0.298, 12.678, -0.382], [-0.276, -0.382, 12.304]], "sites_fractional": [["Sr", 0.32, 0.1459, 0.6969], ["Sr", 0.4207, 0.6034, 0.4208], ["O", 0.3117, 0.8297, 0.0288], ["La", 0.6303, 0.1647, 0.1573], ["La", 0.3985, 0.083, 0.3581], ["O", 0.0867, 0.868, 0.4739], ["Sr", 0.8364, 0.3569, 0.5334], ["La", 0.3019, 0.3325, 0.4452], ["O", 0.5936, 0.8036, 0.2097], ["O", 0.5705, 0.8081, 0.9219], ["Sr", 0.1201, 0.0801, 0.4916], ["O", 0.7724, 0.2423, 0.0564], ["Sr", 0.0006, 0.5796, 0.7053], ["La", 0.5906, 0.2125, 0.8636], ["O", 0.7054, 0.3627, 0.8647], ["O", 0.0899, 0.026, 0.0595], ["O", 0.8032, 0.8831, 0.982], ["Sr", 0.1593, 0.8654, 0.1189], ["O", 0.1701, 0.2338, 0.8264], ["O", 0.1433, 0.4743, 0.7589], ["La", 0.6878, 0.6252, 0.53], ["Sr", 0.6725, 0.637, 0.2364], ["Sr", 0.4324, 0.5132, 0.9303], ["O", 0.0661, 0.0167, 0.683], ["O", 0.6588, 0.4351, 0.5741], ["O", 0.7387, 0.0286, 0.2132], ["O", 0.5547, 0.5868, 0.0659], ["O", 0.5966, 0.5759, 0.795], ["La", 0.9344, 0.8102, 0.8629], ["O", 0.7061, 0.2334, 0.4256], ["Sr", 0.8804, 0.0729, 0.6687], ["O", 0.5397, 0.7263, 0.5618], ["La", 0.6522, 0.9047, 0.0762], ["O", 0.3606, 0.436, 0.3095], ["La", 0.8682, 0.2907, 0.8912], ["Sr", 0.8553, 0.133, 0.3745], ["Sr", 0.415, 0.9432, 0.9163], ["Sr", 0.509, 0.4158, 0.6787], ["O", 0.8246, 0.9884, 0.4848], ["La", 0.438, 0.8847, 0.5538], ["O", 0.275, 0.552, 0.0253], ["O", 0.5876, 0.0548, 0.984], ["Sr", 0.421, 0.7163, 0.1314], ["Sr", 0.2487, 0.5792, 0.6416], ["La", 0.5911, 0.366, 0.3901], ["Sr", 0.6569, 0.423, 0.0495], ["O", 0.9691, 0.1843, 0.2197], ["O", 0.4551, 0.2408, 0.45], ["O", 0.787, 0.7192, 0.4054], ["O", 0.9647, 0.2066, 0.5429], ["O", 0.9807, 0.4125, 0.0138], ["O", 0.8573, 0.5688, 0.5753], ["O", 0.5349, 0.9943, 0.4469], ["O", 0.2649, 0.9907, 0.807], ["O", 0.8355, 0.873, 0.7206], ["O", 0.357, 0.6404, 0.8002], ["Sr", 0.2205, 0.5165, 0.2023], ["La", 0.9608, 0.5953, 0.0595], ["O", 0.3026, 0.006, 0.5444], ["O", 0.0872, 0.7558, 0.7555], ["Sr", 0.8966, 0.3494, 0.1828], ["O", 0.8654, 0.4267, 0.3577], ["O", 0.7947, 0.5716, 0.106], ["O", 0.4965, 0.9143, 0.7292], ["Sr", 0.1622, 0.3956, 0.9455], ["Sr", 0.4056, 0.3194, 0.1446], ["Sr", 0.7641, 0.4965, 0.7522], ["O", 0.3763, 0.4738, 0.5563], ["Sr", 0.6834, 0.9486, 0.8078], ["Sr", 0.684, 0.9051, 0.3699], ["O", 0.4927, 0.2291, 0.7089], ["O", 0.0484, 0.6077, 0.245], ["O", 0.2929, 0.7491, 0.5495], ["O", 0.3055, 0.692, 0.2857], ["O", 0.9123, 0.3776, 0.7308], ["O", 0.7088, 0.126, 0.7431], ["O", 0.0531, 0.7478, 0.0082], ["La", 0.0803, 0.3059, 0.6792], ["La", 0.1683, 0.7241, 0.4019], ["O", 0.2093, 0.3234, 0.1209], ["O", 0.2292, 0.1503, 0.3419], ["Sr", 0.2132, 0.6915, 0.9095], ["O", 0.2129, 0.2454, 0.5767], ["La", 0.5029, 0.7214, 0.7533], ["O", 0.6016, 0.3387, 0.2059], ["La", 0.139, 0.1749, 0.1806], ["La", 0.1816, 0.881, 0.6583], ["Sr", 0.9062, 0.8394, 0.5398], ["La", 0.1127, 0.0723, 0.869], ["O", 0.9368, 0.1241, 0.8806], ["O", 0.5959, 0.5536, 0.3817], ["O", 0.4512, 0.1395, 0.1989], ["O", 0.4893, 0.3352, 0.9696], ["La", 0.9314, 0.5847, 0.3954], ["Sr", 0.6931, 0.6664, 0.957], ["O", 0.0924, 0.5946, 0.506], ["Sr", 0.6075, 0.1494, 0.5686], ["Sr", 0.888, 0.0646, 0.0648], ["O", 0.8704, 0.6381, 0.8688]]}, "run_times": ["r²SCAN and HSE06 on the channel's crystal in our DFT code (8 atoms): 279 s on 16 vCPUs (AMD EPYC).", "melt, quench and vibrations of the glass with PET-MAD, 6 runs (99 atoms): 1,492 to 2,119 s each on 4 vCPUs (AMD EPYC).", "r²SCAN relaxation of the glass in our DFT code, 6 runs (99 atoms): 334 to 785 s each on 16 vCPUs (AMD EPYC, Intel Xeon).", "levels of the glass in our DFT code, once with HSE06 and twice with dielectric-dependent PBE0, 6 runs (99 atoms): 349 to 978 s each on 16 vCPUs (AMD EPYC, Intel Xeon).", "melt and quench of the insulator on the channel with PET-MAD, 10 runs (232 atoms): 476 to 1,099 s each on 16 vCPUs (AMD EPYC, Intel Xeon).", "r²SCAN relaxation of the stack in our DFT code, 10 runs (232 atoms): 401 to 931 s each on 16 vCPUs (AMD EPYC, Intel Xeon)."]}